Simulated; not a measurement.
{"formula": "Ce2NpTaN6", "space_group": "P2_1/c", "property": "relaxed structure and formation energy", "method": {"name": "r²SCAN", "program": "dft", "known_error": "On compounds of Pa to Cm in our tests, with or without rVV10, it missed over 50 measured formation enthalpies by 0.07 to 0.08 eV per atom and 147 volumes by 2.2% on average."}, "notes": ["A learned potential took the relaxation's first steps, and DFT finished it. No distortion of lower symmetry was looked for, except any that an order of spins or orbitals brings, so the crystal may be unstable against one.", "The values with spin–orbit coupling rest on a further run, with no atom moved and the spins started along c. All the others leave it out. With Pa to Cm we haven't tested the coupling's effect on the formation energy against measurement, and it can differ much between functionals and between programs.", "The hull is built from a list of measured and predicted phases of these elements, in the same method. Most of those were relaxed by a learned potential and then loosely by DFT, which in a few left the potential's cell as it was.", "In our tests the cohesive energies of 22 transition metals missed by 0.4 eV per atom on average, and a compound carries its elements' errors in proportion.", "In our tests the cohesive energies of Th to Cm missed by up to 1 eV per atom.", "The states at the Fermi level are averaged over about 0.1 eV.", "A label such as N1 counts that element's sites, in the structure's order.", "The formation energy is relative to fcc Ce, α-Np, bcc Ta and N₂ molecules.", "Our list of phases has no other structure of this formula, so none was compared.", "r²SCAN leaves the 4f electron of trivalent Ce at the Fermi level, which can make an insulator a metal. A partly filled 4f shell has several states in r²SCAN, and a calculation can end in one that is up to 0.1 eV per atom above the lowest.", "A partly filled 5f shell has several states in r²SCAN, and a calculation can end in one that is up to 0.1 eV per atom above the lowest, with another gap and another ranking of the magnetic orders. In our tests, r²SCAN's volumes for metals with moments on uranium, plutonium or americium ran from 6% too small to 15% too large.", "The moments on neptunium are the spins alone, without the orbital moment, which opposes the spin and is usually as large or larger. The real moments on neptunium, and their order, may be quite different, and in many such metals they vanish.", "Neptunium has no stable isotope, so this crystal is radioactive.", "DFT can miss strong correlation in the 5f bands of neptunium, so the real states at the Fermi level may be quite different.", "r²SCAN can give a metal moments that are too large, or that the real one lacks, and can choose the wrong order.", "The moment on Ce is the spin alone, without the orbital moment, which opposes the spin and is usually larger."], "structure": {"cell": {"a": 5.724, "b": 5.791, "c": 9.953, "beta": 125.04}, "sites": [["Ce", "4e", 0.2581, 0.0429, 0.7495], ["Np", "2a", 0, 0, 0], ["Ta", "2d", 0.5, 0, 0.5], ["N", "4e", 0.1509, 0.0296, 0.255], ["N", "4e", 0.2645, 0.6996, 0.0553], ["N", "4e", 0.3526, 0.2032, 0.0535]], "relaxed_in": "r²SCAN", "before_relaxation": {"source": "a calculated one from the Alexandria database", "space_group": "P2_1/c", "cell": {"a": 5.736, "b": 5.816, "c": 9.968, "beta": 125.1}, "sites": [["Ce", "4e", 0.2583, 0.0471, 0.7488], ["Np", "2a", 0, 0, 0], ["Ta", "2d", 0.5, 0, 0.5], ["N", "4e", 0.1466, 0.0323, 0.2543], ["N", "4e", 0.2641, 0.6978, 0.0571], ["N", "4e", 0.3556, 0.201, 0.0551]]}}, "values": {"formation_energy_eV_per_atom": -1.518, "energy_above_hull_meV_per_atom": 32, "cohesive_energy_eV_per_atom": 6.42, "band_gap_eV": 0.0, "states_at_fermi_level_per_eV_per_atom": 0.66, "unenhanced_sommerfeld_coefficient_mJ_per_K2_per_mol_of_atoms": 1.56, "density_g_per_cm3": 9.62, "volume_Å3_per_atom": 13.5, "magnetic_order": "ferromagnetic", "kind_of_order_is_decided_in_this_method": true, "net_moment_μB_per_formula_unit": 2.0, "formation_energy_with_spin_orbit_eV_per_atom": -1.547, "band_gap_with_spin_orbit_eV": 0.0, "states_at_fermi_level_with_spin_orbit_per_eV_per_atom": 0.67, "dimensions_of_bonding": 3, "is_polar": false, "nearest_neighbours_Å": {"Ta–N": 2.08, "Np–N": 2.12, "Ce–N": 2.35}, "neighbours": {"Ce": "8 N at 2.35 to 2.92 Å, 4 Np at 3.34 to 3.74 Å and 4 Ta at 3.34 to 3.75 Å [2 more N at 3.38 to 3.43 Å]", "Np": "6 N (2 at 2.12, 2 at 2.16 and 2 at 2.17 Å) and 8 Ce at 3.34 to 3.74 Å [NpN₆ octahedron]", "Ta": "6 N (2 at 2.08, 2 at 2.09 and 2 at 2.11 Å) and 8 Ce at 3.34 to 3.75 Å [TaN₆ octahedron]", "N1": "1 Ta at 2.09 Å, 1 Np at 2.17 Å and 2 Ce at 2.35 and 2.56 Å", "N2": "1 Ta at 2.08 Å, 1 Np at 2.16 Å and 3 Ce (1 at 2.41, 1 at 2.71 and 1 at 2.92 Å)", "N3": "1 Ta at 2.11 Å, 1 Np at 2.12 Å and 3 Ce (1 at 2.41, 1 at 2.73 and 1 at 2.90 Å)"}, "lowest_mixture_of_other_formulas": [{"formula": "CeTaN3", "space_group": "Pnma", "share_of_atoms": 0.5, "formation_energy_eV_per_atom": -1.554, "structure_is_from": "our own calculations"}, {"formula": "Ce3NpN6", "space_group": "R-3", "share_of_atoms": 0.333, "formation_energy_eV_per_atom": -1.542, "structure_is_from": "Alexandria"}, {"formula": "Np2N3", "space_group": "Ia-3", "share_of_atoms": 0.167, "formation_energy_eV_per_atom": -1.549, "structure_is_from": "the Materials Project"}], "energy_above_that_mixture_meV_per_atom": 32}, "notes_on_the_results": {"notes": ["Through its 8 N, Ce shares faces with 1 Np and 1 Ta, edges with 4 Ce, 2 Np and 2 Ta, and corners with 6 Ce, 1 Np and 1 Ta. Through its 6 N, Np shares faces with 2 Ce, edges with 4 Ce, and corners with 2 Ce and 6 Ta. Through its 6 N, Ta shares faces with 2 Ce, edges with 4 Ce, and corners with 2 Ce and 6 Np."]}, "run_times": {"relaxation_and_ground_state": ["The learned potential PET-OMat, first guess at the structure, which DFT may not use (20 atoms): 9 s on 4 vCPUs (AMD EPYC).", "r²SCAN single point (20 atoms, 36 k-points, spin-polarised): 2.6 min on 4 vCPUs (Intel Xeon).", "r²SCAN single point, 27 runs: from 23 s (20 atoms, 120 k-points, spin-polarised, light settings) to 11 min (40 atoms, 168 k-points, spin-polarised) on 16 vCPUs, summing to 73 min.", "r²SCAN relaxation (20 atoms, 150 k-points, spin-polarised, 8 steps): 9.0 min on 16 vCPUs (Intel Xeon).", "r²SCAN single point with band energies, 3 runs (20 atoms, 336 k-points, spin-polarised): from 1.8 min (bands at 226 k-points) to 4.2 min (bands at 15 k-points) on 16 vCPUs, summing to 9.9 min.", "r²SCAN single point with density of states (20 atoms, 64 k-points, 512-point k-mesh for the density of states, spin-polarised): 78 s on 16 vCPUs (Intel Xeon).", "r²SCAN+SOC single point with density of states (20 atoms, 64 k-points, 512-point k-mesh for the density of states): 6.4 min on 16 vCPUs (AMD EPYC).", "Together these used 27 vCPU-hours."]}}